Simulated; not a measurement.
{"formula": "CuV2Te2O10", "space_group": "P-1", "property": "refractive index and optical absorption", "method": {"name": "r²SCAN by independent particles, moved to HSE06's gap, without excitons, local fields, phonons or spin–orbit coupling", "program": "dft", "known_error": "We have no test on magnets, and in our tests on 54 other crystals with direct gaps over 1.2 eV, it missed the refractive index measured below the gap by 3% on average."}, "notes": ["The onsets share the error of HSE06's gap. In our tests on nine magnetic oxides of copper, HSE06's gap was always wider than the measured one, by 1.4 eV on average.", "The remaining notes are on the crystal's structure and ground state.", "r²SCAN binds monovalent Cu in oxides too weakly against divalent Cu and the metal, by about 0.1 eV for each Cu atom in our test against measurement. So it makes Cu₂O unstable against CuO and Cu, though the real one is stable.", "r²SCAN can choose the wrong magnetic order, or give one to a crystal that really has none."], "caution": "Some of these results are doubtful; see the notes after them.", "values": {"refractive_index_at_long_wavelengths": 2.33, "electronic_permittivity": 5.45, "refractive_index_at_589_nm": 2.45, "refractive_index_at_589_nm_by_polarisation": {"at 33° from a": 2.31, "at 57° from b": 2.43, "at 46° from c": 2.59}, "birefringence_at_long_wavelengths": 0.227, "birefringence_at_589_nm": 0.279, "abbe_number": 15, "onset_of_direct_absorption_at_1_per_μm_eV": 3.04, "onset_above_band_gap_eV": 0.05, "onset_of_direct_absorption_at_10_per_μm_eV": 3.45, "direct_absorption_at_589_nm_per_μm": 0, "efficiency_of_an_ideal_solar_cell_0.5_μm_thick_by_direct_absorption_percent": 3.3}, "structure": {"cell": {"a": 4.848, "b": 6.42, "c": 6.401, "alpha": 85.59, "beta": 71.01, "gamma": 71.55}, "sites": [["Cu", "1a", 0, 0, 0], ["V", "2i", 0.3607, 0.3668, 0.8818], ["Te", "2i", 0.282, 0.2167, 0.4086], ["O", "2i", 0.0456, 0.2833, 0.0251], ["O", "2i", 0.2799, 0.4137, 0.617], ["O", "2i", 0.296, 0.9563, 0.6708], ["O", "2i", 0.3522, 0.8596, 0.176], ["O", "2i", 0.4042, 0.4205, 0.173]], "relaxed_in": "r²SCAN", "starting_structure": "a calculated one from the Open Quantum Materials Database"}, "ground_state": {"method": "r²SCAN", "program": "dft", "energy_above_hull_meV_per_atom": 1, "magnetic_order": "antiferromagnetic"}, "notes_on_the_results": {"notes": ["Every transition is moved up by 1.80 eV, which makes the least direct gap 2.99 eV, as in HSE06. That is also its band gap.", "The transition across r²SCAN's least direct gap is forbidden or nearly so: its Kane energy 2|p|²/m is under 0.01 eV. No transition at that point up to 3.0 eV higher has a mean Kane energy of 1 eV.", "Some polarisation reaches 1 per μm at 3.02 eV, and at 3.43 eV all of them do, a spread of 0.42 eV. The first polarisation lies at 37° from b and the last at 23° from a, 70° apart. In between, the strongest absorption falls back to 0.25 per μm, at 3.25 eV.", "Up to 10 eV, the mean ε₂, smoothed by 0.1 eV, has peaks of 1.6 at 3.5 eV, 6.2 at 4.5 eV, 5.7 at 5.2 eV and 7.0 at 8.4 eV.", "Sunlight (AM1.5G) offers 1.9 mA/cm² above the band gap of 2.99 eV, of which a film 500 nm thick on a mirror, with no reflection at its front, absorbs 1.4. With only the radiative loss of a perfect absorber with that gap, a film's efficiency would be 3.3%. That is as uncertain as the absorption near the edge.", "The shift exceeds the gap that it corrects, so the strength of the absorption near the edge is uncertain. Where that absorption is strong, the index is uncertain too, even at long wavelengths. In a magnet one shift for all transitions is crude, and those within an ion's own shell, which colour many such crystals, are missing. If p, d or f levels of Te form a band edge, spin–orbit coupling mixes them, which can brighten a weak or forbidden transition, though not one that parity forbids, and can shrink the spread between polarisations.", "The remaining notes are on the crystal's structure and ground state.", "Without a U, the gap in r²SCAN of a compound with moments on an open d shell can be several times too narrow."]}, "run_times": {"this_property": ["HSE06 single point with band energies (30 atoms, 20 k-points, bands at 6 k-points, spin-polarised): 65 s on 16 vCPUs (AMD EPYC).", "r²SCAN single point with independent-particle optics (30 atoms, 120 k-points, 238 bands, k·p interpolation between the k-points, spin-polarised): 2.6 min on 16 vCPUs (AMD EPYC).", "r²SCAN single point with independent-particle optics (30 atoms, 120 k-points, 1 k-point for the optics, 58 empty bands, spin-polarised): 45 s on 16 vCPUs (AMD EPYC).", "Together these used 71 vCPU-minutes."]}}